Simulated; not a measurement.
{"formula": "VSiO(PO4)2", "space_group": "P4/ncc", "property": "phonon spectrum", "method": {"name": "harmonic phonons by finite displacements in r²SCAN+U", "program": "The DFT code for the forces and phonopy 4.13 for the interpolation, with our own scripts for the force constants and sums", "known_error": "In our tests of r²SCAN on magnetic insulators, mostly with a U, the highest optical frequency at Γ, without any longitudinal shift, was typically 1% from the measured one and at worst 35% (17 crystals), and the entropy, which lacks the spins' part, up to 22% too low (4)."}, "notes": ["The force constants are from frozen waves at 6 distinct wavevectors, on a superlattice that is at least 16 Å across.", "The LO–TO splitting is from Born charges and ε∞ found by perturbation theory with PBEsol+U, on the crystal as relaxed in PBEsol+U, with a U of 2.4 eV on V, so the longitudinal modes and the highest frequency are less sure than the rest.", "The optical frequencies at Γ are without the shift of the longitudinal modes.", "The sums over the modes are given whether or not the crystal survives to each temperature, and leave out anharmonicity, thermal expansion and the spins' part.", "An instability between the calculated wavevectors could be missed, as could a weak one to a uniform strain.", "The Debye temperature is that of a Debye spectrum with the same mean frequency, and can lie far from the usual one, which rests on the sound waves.", "The dispersion's lines are in the reciprocal axes of the conventional cell, and run from Γ up to the wave that doubles the primitive cell. A point with * is interpolated, which is least sure for the lowest branches, and can make a real mode imaginary. At ζ = 0 the longitudinal modes have their shift for that direction. Only the lowest and the highest modes are listed, and … stands for the rest.", "The remaining notes are on the crystal's structure and ground state.", "r²SCAN+U can choose the wrong magnetic order, or give one to a crystal that really has none.", "A U can give moments to a compound with one d electron that really has none, as it does the metal SrVO₃, and VO₂, whose ions really pair."], "caution": "The crystal's structure or ground state is in some doubt; see the notes after the results.", "values": {"has_imaginary_modes": false, "highest_frequency_cm-1": 1332, "optical_frequencies_at_gamma_cm-1": [63, 63, 93, 93, 102, 103, 103, 103, 113, 113, 113, 130, 130, 132, 133, 152, 152, 152, 152, 159, 173, 178, 194, 194, 194, 200, 209, 209, 214, 217, 225, 225, 226, 231, 231, 234, 248, 259, 259, 263, 267, 271, 271, 287, 287, 289, 289, 311, 313, 315, 319, 319, 320, 320, 322, 332, 337, 339, 339, 359, 365, 385, 385, 386, 386, 387, 387, 389, 389, 392, 392, 404, 407, 407, 407, 410, 410, 443, 445, 445, 447, 447, 453, 475, 490, 511, 511, 515, 527, 533, 533, 534, 536, 537, 537, 538, 541, 559, 559, 605, 605, 611, 638, 650, 671, 735, 735, 739, 750, 750, 761, 779, 782, 806, 806, 816, 816, 955, 956, 1024, 1024, 1031, 1033, 1033, 1033, 1033, 1033, 1085, 1094, 1094, 1098, 1098, 1117, 1120, 1138, 1154, 1158, 1158, 1164, 1165, 1168, 1168, 1177, 1191, 1193, 1196, 1196, 1199, 1199, 1209, 1219, 1276, 1321], "highest_longitudinal_frequency_at_gamma_cm-1": 1332, "frequencies_at_zone_boundary_cm-1": {"X": [64, 64, 75, 75, 88, 88, 93, 93, 97, 97, 106, 106, 113, 113, 115, 115, 129, 129, 147, 147, 164, 164, 175, 175, 183, 183, 186, 186, 194, 194, 207, 207, 221, 221, 228, 228, 246, 246, 246, 246, 254, 254, 257, 257, 267, 267, 276, 276, 296, 296, 304, 304, 312, 312, 323, 323, 328, 328, 329, 329, 367, 367, 370, 370, 380, 380, 385, 385, 387, 387, 392, 392, 392, 392, 398, 398, 405, 405, 419, 419, 444, 444, 446, 446, 449, 449, 487, 487, 511, 511, 519, 519, 531, 531, 533, 533, 544, 544, 545, 545, 581, 581, 589, 589, 633, 633, 660, 660, 741, 741, 743, 743, 754, 754, 781, 781, 811, 811, 813, 813, 956, 956, 1024, 1024, 1032, 1032, 1033, 1033, 1034, 1034, 1091, 1091, 1108, 1108, 1112, 1112, 1119, 1119, 1159, 1159, 1162, 1162, 1163, 1163, 1166, 1166, 1194, 1194, 1198, 1198, 1216, 1216, 1247, 1247, 1313, 1313], "A": [69, 69, 69, 69, 80, 80, 80, 80, 110, 110, 110, 110, 124, 124, 124, 124, 129, 129, 129, 129, 162, 162, 162, 162, 173, 173, 173, 173, 192, 192, 192, 192, 231, 231, 231, 231, 243, 243, 243, 243, 261, 261, 261, 261, 283, 283, 283, 283, 298, 298, 298, 298, 321, 321, 321, 321, 346, 346, 346, 346, 357, 357, 357, 357, 381, 381, 381, 381, 390, 390, 390, 390, 394, 394, 394, 394, 406, 406, 406, 406, 428, 428, 428, 428, 490, 490, 490, 490, 526, 526, 526, 526, 528, 528, 528, 528, 550, 550, 550, 550, 554, 554, 554, 554, 654, 654, 654, 654, 738, 738, 738, 738, 772, 772, 772, 772, 813, 813, 813, 813, 1002, 1002, 1002, 1002, 1034, 1034, 1034, 1034, 1057, 1057, 1057, 1057, 1113, 1113, 1113, 1113, 1135, 1135, 1135, 1135, 1164, 1164, 1164, 1164, 1191, 1191, 1191, 1191, 1203, 1203, 1203, 1203, 1270, 1270, 1270, 1270], "Z": [69, 69, 69, 69, 81, 81, 99, 99, 99, 99, 113, 113, 113, 113, 129, 129, 133, 133, 133, 133, 134, 134, 171, 171, 175, 175, 184, 184, 205, 205, 205, 205, 217, 217, 222, 222, 235, 235, 235, 235, 266, 266, 266, 266, 289, 289, 292, 292, 292, 292, 304, 304, 319, 319, 325, 325, 325, 325, 325, 325, 335, 335, 363, 363, 385, 385, 388, 388, 388, 388, 396, 396, 396, 396, 402, 402, 406, 406, 406, 406, 436, 436, 436, 436, 466, 466, 492, 492, 521, 521, 522, 522, 528, 528, 537, 537, 545, 545, 545, 545, 576, 576, 576, 576, 634, 634, 649, 649, 742, 742, 742, 742, 767, 767, 773, 773, 814, 814, 814, 814, 1000, 1000, 1004, 1004, 1034, 1034, 1034, 1034, 1052, 1052, 1096, 1096, 1096, 1096, 1134, 1134, 1135, 1135, 1148, 1148, 1162, 1162, 1162, 1162, 1191, 1191, 1198, 1198, 1198, 1198, 1198, 1198, 1199, 1199, 1304, 1304], "M": [74, 74, 75, 75, 90, 90, 98, 98, 102, 102, 107, 107, 111, 111, 116, 116, 122, 122, 139, 139, 142, 142, 157, 157, 167, 167, 182, 182, 204, 204, 218, 218, 221, 221, 231, 231, 249, 249, 258, 258, 261, 261, 265, 265, 273, 273, 274, 274, 286, 286, 294, 294, 331, 331, 331, 331, 340, 340, 341, 341, 351, 351, 379, 379, 380, 380, 381, 381, 388, 388, 388, 388, 389, 389, 396, 396, 401, 401, 410, 410, 441, 441, 446, 446, 448, 448, 502, 502, 507, 507, 511, 511, 524, 524, 542, 542, 542, 542, 555, 555, 556, 556, 581, 581, 643, 643, 661, 661, 733, 733, 745, 745, 762, 762, 780, 780, 808, 808, 814, 814, 956, 956, 1024, 1024, 1033, 1033, 1033, 1033, 1035, 1035, 1087, 1087, 1107, 1107, 1118, 1118, 1119, 1119, 1158, 1158, 1164, 1164, 1164, 1164, 1166, 1166, 1196, 1196, 1197, 1197, 1216, 1216, 1245, 1245, 1309, 1309], "R": [79, 79, 79, 79, 91, 91, 91, 91, 109, 109, 109, 109, 116, 116, 116, 116, 130, 130, 130, 130, 167, 167, 167, 167, 178, 178, 178, 178, 201, 201, 201, 201, 211, 211, 211, 211, 244, 244, 244, 244, 261, 261, 261, 261, 285, 285, 285, 285, 299, 299, 299, 299, 308, 308, 308, 308, 333, 333, 333, 333, 372, 372, 372, 372, 378, 378, 378, 378, 389, 389, 389, 389, 398, 398, 398, 398, 407, 407, 407, 407, 432, 432, 432, 432, 481, 481, 481, 481, 523, 523, 523, 523, 536, 536, 536, 536, 544, 544, 544, 544, 569, 569, 569, 569, 648, 648, 648, 648, 741, 741, 741, 741, 769, 769, 769, 769, 815, 815, 815, 815, 1002, 1002, 1002, 1002, 1034, 1034, 1034, 1034, 1063, 1063, 1063, 1063, 1110, 1110, 1110, 1110, 1135, 1135, 1135, 1135, 1161, 1161, 1161, 1161, 1195, 1195, 1195, 1195, 1198, 1198, 1198, 1198, 1272, 1272, 1272, 1272]}, "dispersion_cm-1": {"(ζ, 0, 0)": {"ζ = 0": [0, 0, 0, 63, 63, 93, 93, 102, 103, 103, 104, 113, 113, 113, 129, 130, 132, 133, 152, 152, "…", 1209, 1219, 1276, 1303, 1321], "ζ = 1/4*": [33, 45, 56, 72, 75, 89, 93, 94, 96, 102, 104, 112, 113, 113, 121, 126, "…", 1217, 1219, 1268, 1306, 1319], "ζ = 1/2": [64, 64, 75, 75, 88, 88, 93, 93, 97, 97, 106, 106, 113, 113, 115, 115, 129, 129, 147, 147, 164, 164, 175, 175, 183, 183, 186, 186, 194, 194, "…", 1194, 1194, 1198, 1198, 1216, 1216, 1247, 1247, 1313, 1313]}, "(ζ, ζ, 0)": {"ζ = 0": [0, 0, 0, 63, 63, 93, 93, 102, 103, 103, 104, 113, 113, 113, 129, 130, 132, 133, 152, 152, "…", 1209, 1219, 1276, 1303, 1321], "ζ = 1/4*": [46, 54, 75, 76, 82, 83, 88, 95, 98, 104, 109, 109, 112, 114, 115, "…", 1218, 1227, 1262, 1307, 1316], "ζ = 1/2": [74, 74, 75, 75, 90, 90, 98, 98, 102, 102, 107, 107, 111, 111, 116, 116, 122, 122, 139, 139, 142, 142, 157, 157, 167, 167, 182, 182, 204, 204, "…", 1196, 1196, 1197, 1197, 1215, 1215, 1245, 1245, 1309, 1309]}, "(0, 0, ζ)": {"ζ = 0": [0, 0, 0, 63, 63, 93, 93, 102, 103, 103, 103, 113, 113, 113, 129, 129, 132, 133, 152, 152, 152, 152, 159, 173, "…", 1199, 1199, 1209, 1219, 1276, 1332], "ζ = 1/4*": [36, 36, 46, 74, 74, 92, 92, 101, 101, 104, 112, 112, 113, 113, 125, 125, 133, 139, 139, 140, 145, 145, 161, "…", 1199, 1199, 1206, 1213, 1284, 1323], "ζ = 1/2": [69, 69, 69, 69, 81, 81, 99, 99, 99, 99, 113, 113, 113, 113, 129, 129, 133, 133, 133, 133, 134, 134, 171, 171, 175, 175, 184, 184, 205, 205, 205, 205, 217, 217, 222, 222, 235, 235, 235, 235, 266, 266, 266, 266, "…", 1191, 1191, 1198, 1198, 1198, 1198, 1198, 1198, 1199, 1199, 1304, 1304]}}, "density_of_states": {"bin_width_cm-1": 100, "percent_of_modes": [5, 14, 14, 16, 8, 10, 3, 5, 3, 1, 7, 11, 3, 1]}, "mean_frequency_cm-1": 543, "mean_frequency_by_element_cm-1": {"V": 346, "Si": 602, "P": 654, "O": 534}, "debye_temperature_of_the_mean_frequency_K": 1042, "widest_gap_cm-1": 138, "branch_groups": [{"branches": 108, "range_cm-1": [0, 671], "kinetic_energy_percent": {"O": 72, "P": 12, "V": 10}}, {"branches": 8, "range_cm-1": [733, 794], "kinetic_energy_percent": {"Si": 35, "P": 34, "O": 30}}, {"branches": 4, "range_cm-1": [806, 817], "kinetic_energy_percent": {"P": 42, "Si": 32, "O": 25}}, {"branches": 36, "range_cm-1": [955, 1332], "kinetic_energy_percent": {"O": 74, "P": 18}}], "zero_point_energy_meV_per_atom": 101.0, "vibrational_free_energy_meV_per_atom": {"50 K": 101, "100 K": 100, "200 K": 93, "298 K": 81, "600 K": 14, "1000 K": -126}, "vibrational_entropy_J_per_K_mol_atoms": {"50 K": 0.9, "100 K": 3.5, "200 K": 9.3, "298 K": 14.7, "600 K": 27.5, "1000 K": 38.9}, "isochoric_heat_capacity_J_per_K_mol_atoms": {"50 K": 2.1, "100 K": 5.7, "200 K": 11.5, "298 K": 15.3, "600 K": 20.9, "1000 K": 23.3}, "isochoric_specific_heat_at_298_K_J_per_g_K": 0.697, "mean_on_site_force_constant_N_per_m": {"V": 541, "Si": 767, "P": 1050, "O": 400}, "rms_displacement_along_one_axis_at_298_K_Å": {"V": 0.072, "Si": 0.076, "P": 0.073, "O": 0.102}, "rms_displacement_along_one_axis_at_0_K_Å": {"V": 0.039, "Si": 0.042, "P": 0.04, "O": 0.06}, "rms_displacement_by_axis_at_298_K_Å": {"V": {"c": 0.086, "perpendicular to c": 0.064}, "Si": {"c": 0.067, "perpendicular to c": 0.079}, "P": {"c": 0.081, "perpendicular to c": 0.069}, "O": {"c": 0.109, "perpendicular to c": 0.098}}}, "structure": {"origin_choice": 2, "cell": {"a": 8.739, "c": 8.151}, "sites": [["V", "4c", 0.25, 0.25, 0.1445], ["Si", "4b", 0.75, 0.25, 0], ["P", "8f", 0.0706, 0.9294, 0.25], ["O", "4c", 0.25, 0.25, 0.4489], ["O", "16g", 0.0886, 0.0963, 0.6902], ["O", "16g", 0.1094, 0.6905, 0.6115]], "relaxed_in": "r²SCAN+U (U = 1 eV on V)", "starting_structure": "a measured one from the Crystallography Open Database"}, "ground_state": {"method": "r²SCAN+U", "program": "dft", "energy_above_hull_meV_per_atom": 6, "magnetic_order": "antiferromagnetic", "kind_of_order_is_decided_in_this_method": false}, "notes_on_the_results": {"notes": ["The zone's boundary is listed only where a wave doubles the cell. The softest mode there has 54% of its kinetic energy on O, 21% on P and 15% on V, and moves the atoms mostly along c. O moves furthest.", "The forces are those of its calculated antiferromagnetic order at 0 K.", "The remaining notes are on the crystal's structure and ground state.", "The magnetic order is undecided, since the lowest states are too close to rank with confidence.", "The gap depends on the order: in r²SCAN+U and on the same k-points, another state, with a net moment of 1.0 μB per formula unit, has a gap that is 0.11 eV narrower."]}, "run_times": {"this_property": ["r²SCAN+U single point, 95 runs (spin-polarised): from 34 s (52 atoms, 32 k-points) to 3.3 min (104 atoms, 16 k-points) on 16 vCPUs (AMD EPYC), summing to 3.1 h.", "PBEsol+U single point, 2 runs (52 atoms, 3×3×3 k-mesh, spin-polarised): 46 to 50 s each on 4 vCPUs (AMD EPYC).", "PBEsol+U single point (52 atoms, 54 k-points, spin-polarised): 32 s on 16 vCPUs (AMD EPYC).", "PBEsol+U search for the lowest filling of the orbitals (52 atoms, 4 k-points, spin-polarised, light settings): 22 s on 4 vCPUs (AMD EPYC).", "PBEsol+U relaxation (52 atoms, 3×3×3 k-mesh, spin-polarised, 7 steps): 45 s on 16 vCPUs (AMD EPYC).", "PBEsol+U single point with band energies, 2 runs (52 atoms, 54 k-points, spin-polarised): 78 s (bands at 38 k-points) and 95 s (bands at 54 k-points) on 16 vCPUs (AMD EPYC).", "PBEsol+U DFPT permittivity and Born charges with their ground state (52 atoms, 36 k-points, 4×4×4 k-mesh for the field's response in a reduced basis, spin-polarised): 10 min on 16 vCPUs (AMD EPYC).", "phonopy, phonon spectrum and thermal properties from given force constants (52 atoms): 11 s on 4 vCPUs (AMD EPYC).", "phonopy, phonon density of states from given force constants (52 atoms): 5 s on 4 vCPUs (AMD EPYC).", "phonopy, phonon dispersion from given force constants (52 atoms): 3 s on 4 vCPUs (AMD EPYC).", "Together these used 54 vCPU-hours."]}}